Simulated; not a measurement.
{"formula": "Ga3Sn5", "space_group": "Cmmm", "property": "Bader charges", "method": {"name": "r²SCAN, with Bader's analysis of the density", "program": "our DFT code", "known_error": "In our tests on over 100 crystals, our DFT code's and VASP's mean charges of an element differed by 0.01 e in the median, and by about 0.3 e at most, in perchlorates, where our DFT code's match a calculation with all the electrons."}, "notes": ["A Bader charge is not an oxidation state: in a salt it's usually smaller, and in an alloy it also counts how the atoms share the space.", "Our own script averages the atoms' charges, and gives any maximum of the density on a bond between two like atoms of a non-metal or metalloid to those atoms.", "Electrons between the atoms, as in an electride, count as an atom's unless the density has a maximum there.", "The values leave out spin–orbit coupling.", "The remaining notes are on the crystal's structure and ground state.", "r²SCAN puts grey tin, the reference for Sn, about 0.1 eV per atom too far below white tin, the metal (against the real difference in Mehl et al., arXiv:2010.07168). So a metal's formation energy can be about 0.1 eV too high for each Sn atom, as our fit to measured intermetallics also finds, with a wide scatter. That changes its energy above the hull only where elemental Sn is a competing phase."], "structure": {"cell": {"a": 8.979, "b": 10.255, "c": 4.198}, "sites": [["Ga", "2a", 0, 0, 0], ["Ga", "4j", 0, 0.2492, 0.5], ["Sn", "2b", 0.5, 0, 0], ["Sn", "4e", 0.25, 0.25, 0], ["Sn", "4h", 0.2275, 0, 0.5]], "relaxed_in": "r²SCAN", "starting_structure": "a calculated one from the Open Quantum Materials Database"}, "values": {"mean_charges_e": {"Ga": -0.03, "Sn": 0.02}, "mean_basin_volumes_Å3": {"Ga": 21.0, "Sn": 26.1}}, "ground_state": {"method": "r²SCAN", "program": "our DFT code", "energy_above_hull_meV_per_atom": 227, "magnetic_order": "none"}, "run_times": {"this_property": ["Our DFT code, r²SCAN single point with Bader charges (8 atoms, 480 k-points): 33 s on 4 vCPUs (Intel Xeon)."]}}